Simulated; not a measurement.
{"what": "The passage of one Co atom through monolayer 1H-WS₂ with two neighbouring S vacancies in the upper face.", "series": ["Metals through monolayer 1H-WS₂ with two neighbouring S vacancies in the upper face (the metal changes)", "Co through openings in monolayer 1H-WS₂ (the opening changes)"], "method": "Plane-wave PAW DFT in our DFT code, with a smooth cutoff about 510 eV, Gaussian smearing of 0.01 eV, a dipole correction and a search for lower electronic states at each minimum and top. Structures, and every value that names no other method, are from r²SCAN+rVV10 on Γ alone, at its own lattice constant. The values of HSE06+rVV10, rev-vdW-DF2, RPBE are single points at those structures, and not their own minima or saddles. HSE06's rVV10 has our DFT code's own fitted damping. RPBE has no dispersion. Each value under energies includes the change that r²SCAN+rVV10 gave on a Γ-centred 3×3 k-mesh. The periodic cell is neutral, with one guest, and the sheet free-standing, with no substrate, metal film or field. Energies are static, with no zero-point or thermal terms, and with collinear spin and no spin–orbit coupling.", "search": "The learned potential PET-MAD-S 1.6 proposed the structures: it dropped the atom on up to ten spots of each face (or of one, where they're alike) and put it at 16 random places in the sheet, all within 2.3 Å of the defect's middle, and relaxed 14 ways through, of which 3 had their minima relaxed in DFT. The minima and tops given here were then relaxed in r²SCAN+rVV10, with every atom free and the cell fixed, the tops by a climbing elastic band. The atom was also dropped into the widest channel in r²SCAN+rVV10 itself. The path is the lowest over all those hops, which may be joined through copies by symmetry. Hops that looked far lower than the highest weren't climbed. No path was tried on which the atom stays behind in place of one of the sheet's, so a lower route may exist.", "lab_check": "The barriers are unchecked, as we found no measured one for a metal's passage through a known opening. Against related measurements, mostly on supported sheets or bulk crystals, r²SCAN+rVV10 missed two of our marks. Taking a top under the free atom's energy plus 0.3 eV as passable, it gave 4 of 5 reported outcomes (3 of them inferred with DFT's help), but not the only one that was blocked, Au at bilayer silica. For K on graphene it gave a binding 46% (0.46 eV) stronger, and a height just over 7% lower, than those on graphite, against marks of 25% and 7%. It met our marks on 6 bond lengths in graphene's holes (1.2% off on average; 4 are EXAFS fits of N-doped carbon powders) and on adatoms' sites and magnetism (5 of 6 right, but not Co's site).", "known_errors": "The search can miss a lower path or minimum. A second one, with other random starts and twice the effort, moved 5 of 58 random cases' barriers by over 0.1 eV: one down by 0.4 eV (53%), and four up by 8 to 14%. Another learned potential led DFT to a barrier over 0.1 eV lower in 2 of 27 (by 4 to 5%), and to such a deeper minimum in 1 of 28 (by 7% of its binding). Cells about twice as large moved 10 barriers by 0.05 eV on average (1.5% of their mean, but 45% of the smallest), and their binding energies by up to 7%, though the cases that depend most on the k-mesh weren't among them. In 4 cases VASP, on the same structures, differed by up to 0.02 eV in the barrier (at most 8%) and up to 0.13 eV in the binding energy (29% of that one).", "definitions": "A minimum counts if the guest has pulled none of the sheet's atoms from its place and lies within 3.1 Å of the defect's axis, or else only where no other was found. A landing is the lowest such one that an atom dropped from that side relaxed into, which can lie within the sheet, or at which the proposed paths stopped at over 2.1 Å from the middle on that side, if the way from there has the same top. A barrier is the path's top over that landing, so it leaves out the energy to get away again afterwards. The binding energy is the free atom's and the empty sheet's, less that of the deepest minimum that counts, which needn't lie on the path. A height is over the sheet's middle plane, as that lies about the atom. The solid metal is hcp Co.", "empty_sheet": {"cell": "W27S52", "unstrained_lattice_constant_A": 3.17, "faces_are_alike": false, "widest_straight_channel_radius_to_the_nuclei_A": 1.66, "cell_moment_muB": {"r²SCAN+rVV10": 0.0, "HSE06+rVV10": 0.0, "rev-vdW-DF2": 0.0, "RPBE": 0.0}, "highest_filled_and_lowest_empty_level_from_the_upper_vacuum_eV": {"r²SCAN+rVV10": [-5.89, -4.6], "HSE06+rVV10": [-6.15, -4.44]}, "about": "This is the lowest form that was found from starts near the plain cut. One whose atoms have hopped to other sites could be lower.", "largest_move_as_the_opening_relaxed_A": 0.27}, "free_atom_moment_muB": {"r²SCAN+rVV10": 3.0, "HSE06+rVV10": 3.0, "rev-vdW-DF2": 3.0, "RPBE": 3.0}, "energies": {"barrier_from_above_eV": {"r²SCAN+rVV10": 3.33, "HSE06+rVV10": 3.72, "rev-vdW-DF2": 3.06, "RPBE": 3.4}, "barrier_from_below_eV": {"r²SCAN+rVV10": 2.06, "HSE06+rVV10": 2.43, "rev-vdW-DF2": 1.76, "RPBE": 2.16}, "binding_energy_eV": {"r²SCAN+rVV10": 3.79, "HSE06+rVV10": 3.14, "rev-vdW-DF2": 4.01, "RPBE": 3.2}, "top_over_the_free_atom_eV": {"r²SCAN+rVV10": -0.45, "HSE06+rVV10": 0.58, "rev-vdW-DF2": -0.95, "RPBE": 0.2}, "deepest_minimum_over_the_solid_metal_eV": {"r²SCAN+rVV10": 1.11}, "top_over_the_solid_metal_eV": {"r²SCAN+rVV10": 4.44}, "deepest_minimum_over_an_adatom_on_the_perfect_sheet_eV": {"r²SCAN+rVV10": -1.64, "HSE06+rVV10": -2.0, "rev-vdW-DF2": -1.51, "RPBE": -1.5}, "top_over_an_adatom_on_the_perfect_sheet_eV": {"r²SCAN+rVV10": 1.69, "HSE06+rVV10": 1.71, "rev-vdW-DF2": 1.56, "RPBE": 1.91}}, "agreement": {"barrier_from_above": "The 4 functionals span 0.66 eV (20% of r²SCAN+rVV10's value), and agree on the sign.", "binding_energy": "The 4 functionals span 0.87 eV (23% of r²SCAN+rVV10's value), and agree on the sign.", "top_over_the_free_atom": "The 4 functionals span 1.53 eV (340% of r²SCAN+rVV10's value), and differ in sign."}, "rates": {"about": "log₁₀ of the passages a second of an atom at the upper landing, by Arrhenius's law with an assumed, and not calculated, attempt frequency of 10¹³ per second. It leaves out getting away on the far side, and the atom's leaving by easier ways.", "at_100_C": {"r²SCAN+rVV10": -32.0, "HSE06+rVV10": -37.2, "rev-vdW-DF2": -28.3, "RPBE": -32.9, "spread_in_decades": 8.9}, "at_400_C": {"r²SCAN+rVV10": -11.9, "HSE06+rVV10": -14.9, "rev-vdW-DF2": -9.9, "RPBE": -12.5, "spread_in_decades": 4.9}}, "landing_from_above": {"height_A": 1.73, "nearest_neighbours_A": {"W": [2.47, 2.49, 2.58]}, "guest_hirshfeld_moment_muB": 1.56, "guest_bader_charge_e": 0.13, "largest_move_of_a_sheet_atom_A": 0.09, "cell_moment_muB": {"r²SCAN+rVV10": 1.0, "HSE06+rVV10": 1.0, "rev-vdW-DF2": 1.0, "RPBE": 1.0}, "highest_filled_and_lowest_empty_level_from_the_upper_vacuum_eV": {"r²SCAN+rVV10": [-5.41, -4.43], "HSE06+rVV10": [-5.8, -4.29]}}, "landing_from_below": {"height_A": -2.6, "nearest_neighbours_A": {"S": [2.15, 2.17, 2.2], "W": [2.59]}, "guest_hirshfeld_moment_muB": 1.64, "guest_bader_charge_e": 0.62, "largest_move_of_a_sheet_atom_A": 0.12, "cell_moment_muB": {"r²SCAN+rVV10": 1.0, "HSE06+rVV10": 1.0, "rev-vdW-DF2": 1.0, "RPBE": 1.0}, "highest_filled_and_lowest_empty_level_from_the_upper_vacuum_eV": {"r²SCAN+rVV10": [-5.16, -4.61], "HSE06+rVV10": [-5.31, -4.37]}}, "top_of_the_path": {"height_A": 0.4, "nearest_neighbours_A": {"S": [2.18, 2.34], "W": [2.23, 2.39, 2.77, 2.77]}, "guest_hirshfeld_moment_muB": 1.17, "guest_bader_charge_e": 0.09, "sheet_bonds_opened": ["S–W from 2.37 to 3.41 Å"], "sheet_bonds_made": ["S–W from 3.99 to 2.65 Å"], "largest_move_of_a_sheet_atom_A": 1.21, "cell_moment_muB": {"r²SCAN+rVV10": 1.0, "HSE06+rVV10": 1.0, "rev-vdW-DF2": 1.0, "RPBE": 1.0}, "highest_filled_and_lowest_empty_level_from_the_upper_vacuum_eV": {"r²SCAN+rVV10": [-5.55, -4.91], "HSE06+rVV10": [-5.85, -4.62]}, "energy_of_bending_the_sheet_alone_eV": 4.32}, "path": {"about": "From above to below, in r²SCAN+rVV10, without the finer mesh. Energies count from the landing from above, and the images' include the smearing's entropy.", "steps": [{"minimum_eV": 0.0, "height_A": 1.73, "nearest_neighbours_A": {"W": [2.47, 2.49, 2.58]}}, {"hop": "climbed", "top_eV": 3.3, "images_height_A": [1.73, 1.45, 0.87, 0.4, -0.02, -0.32, -0.44, -0.8, -1.31], "images_eV": [0.0, 0.23, 2.2, 3.3, 3.06, 2.96, 2.97, 3.03, 2.67], "images_cell_moment_muB": [1.0, 1.0, 1.0, 1.0, 1.0, 1.0, 1.0, 1.0, 1.0], "its_dips_relaxed": [{"minimum_eV": 2.96, "height_A": -0.34, "nearest_neighbours_A": {"S": [2.11, 2.17, 2.35], "W": [2.28, 2.49, 2.62, 3.06]}}]}, {"minimum_eV": 2.67, "height_A": -1.31, "nearest_neighbours_A": {"S": [2.08, 2.09, 2.24], "W": [2.21, 2.84, 2.92]}}, {"hop": "climbed", "top_eV": 2.95, "images_height_A": [-1.31, -1.31, -1.23, -1.27, -1.29, -1.62, -2.08], "images_eV": [2.67, 2.95, 2.71, 2.85, 2.52, 2.17, 1.85], "images_cell_moment_muB": [1.0, 1.0, 1.0, 1.0, 1.0, 1.0, 1.0], "its_dips_relaxed": [{"minimum_eV": 2.71, "height_A": -1.23, "nearest_neighbours_A": {"S": [2.09, 2.1, 2.24], "W": [2.18, 2.88, 3.06]}}]}, {"minimum_eV": 1.85, "height_A": -2.08, "nearest_neighbours_A": {"S": [2.06, 2.06, 2.09], "W": [2.62, 2.79, 2.79]}}, {"hop": "climbed", "top_eV": 2.69, "images_height_A": [-2.08, -1.71, -1.44, -1.68, -2.24, -2.61], "images_eV": [1.85, 2.09, 2.33, 2.69, 2.04, 1.36], "images_cell_moment_muB": [1.0, 1.0, 1.0, 1.0, 1.0, 1.0]}, {"minimum_eV": 1.36, "height_A": -2.61, "nearest_neighbours_A": {"S": [2.15, 2.18, 2.19], "W": [2.57]}}, {"hop": "climbed", "top_eV": 2.05, "images_height_A": [-2.61, -2.9, -2.95, -2.84, -2.41], "images_eV": [1.36, 1.81, 2.05, 2.01, 1.87], "images_cell_moment_muB": [1.0, 1.0, 1.0, 1.0, 1.0]}, {"minimum_eV": 1.87, "height_A": -2.41, "nearest_neighbours_A": {"S": [2.12, 2.12, 2.14], "W": [2.96, 2.96, 2.97]}}, {"hop": "climbed", "top_eV": 1.99, "images_height_A": [-2.41, -2.88, -2.85, -2.7, -2.6], "images_eV": [1.87, 1.99, 1.9, 1.44, 1.28], "images_cell_moment_muB": [1.0, 1.0, 1.0, 1.0, 1.0]}, {"minimum_eV": 1.28, "height_A": -2.6, "nearest_neighbours_A": {"S": [2.15, 2.17, 2.2], "W": [2.59]}}], "crosses_this_far_from_the_axis_A": 1.5, "higher_paths_tops_eV": [3.94]}, "structures": {"about": "Cartesian positions in Å, from r²SCAN+rVV10, of the guest and of 24 of the sheet's atoms about its way.", "cell": [[14.265, 8.236, 0.0], [-14.265, 8.236, 0.0], [0.0, 0.0, 17.0]], "empty": ["W 2.26 -0.50 -0.12", "S 3.82 -1.36 1.51", "S 3.96 -1.36 -1.60", "S -3.84 1.38 1.53", "S -3.96 1.39 -1.59", "W -0.72 -0.42 -0.20", "S 0.77 -1.39 -1.75", "W -2.30 2.25 -0.09", "S -0.82 1.36 -1.75", "S -2.33 4.03 1.52", "S -2.40 4.11 -1.60", "W 0.70 2.21 -0.12", "S 2.15 1.24 1.50", "S 2.37 1.37 -1.62", "W -0.79 5.00 -0.03", "S 0.73 3.99 1.51", "S 0.80 4.10 -1.60", "W -2.32 -3.15 -0.02", "S -0.73 -4.01 1.53", "S -0.77 -4.12 -1.59", "W 0.80 -3.12 -0.10", "W -3.89 -0.43 -0.02", "S -2.17 -1.25 1.49", "S -2.35 -1.36 -1.65"], "landing_from_above": ["Co -0.75 1.17 1.59", "W 2.28 -0.53 -0.12", "S 3.83 -1.38 1.51", "S 3.97 -1.36 -1.60", "S -3.86 1.39 1.55", "S -3.98 1.38 -1.59", "W -0.69 -0.50 -0.23", "S 0.82 -1.41 -1.80", "W -2.35 2.29 -0.09", "S -0.82 1.37 -1.71", "S -2.34 4.07 1.54", "S -2.39 4.15 -1.61", "W 0.73 2.23 -0.11", "S 2.18 1.23 1.51", "S 2.39 1.35 -1.62", "W -0.80 5.02 -0.02", "S 0.73 4.02 1.52", "S 0.80 4.13 -1.60", "W -2.32 -3.16 -0.03", "S -0.72 -4.01 1.51", "S -0.78 -4.13 -1.61", "W 0.81 -3.13 -0.12", "W -3.89 -0.43 -0.01", "S -2.16 -1.27 1.50", "S -2.39 -1.38 -1.66"], "landing_from_below": ["Co 0.86 2.31 -2.73", "W 2.29 -0.55 -0.14", "S 3.83 -1.38 1.52", "S 3.99 -1.39 -1.61", "S -3.83 1.40 1.52", "S -3.99 1.40 -1.60", "W -0.70 -0.41 -0.22", "S 0.78 -1.41 -1.77", "W -2.33 2.29 -0.13", "S -0.89 1.34 -1.81", "S -2.34 4.04 1.52", "S -2.42 4.15 -1.62", "W 0.69 2.15 -0.15", "S 2.14 1.22 1.47", "S 2.45 1.30 -1.69", "W -0.83 5.01 -0.05", "S 0.71 3.95 1.46", "S 0.79 4.19 -1.66", "W -2.31 -3.15 -0.01", "S -0.72 -4.01 1.54", "S -0.77 -4.12 -1.58", "W 0.81 -3.11 -0.09", "W -3.89 -0.42 -0.02", "S -2.14 -1.23 1.48", "S -2.36 -1.36 -1.64"], "top_of_the_path": ["Co -1.38 0.51 0.49", "W 2.35 -0.56 -0.18", "S 3.85 -1.44 1.44", "S 4.02 -1.36 -1.68", "S -3.97 1.50 1.57", "S -4.03 1.42 -1.59", "W -0.34 -1.45 0.30", "S 0.87 -1.52 -1.75", "W -2.53 2.53 -0.09", "S -0.94 1.43 -1.44", "S -2.42 4.20 1.58", "S -2.44 4.30 -1.64", "W 0.69 2.27 -0.04", "S 2.19 1.19 1.50", "S 2.31 1.36 -1.59", "W -0.83 5.05 0.01", "S 0.70 4.04 1.57", "S 0.77 4.12 -1.55", "W -2.45 -3.21 0.03", "S -0.61 -3.81 1.48", "S -0.86 -4.18 -1.65", "W 1.03 -3.42 -0.33", "W -3.96 -0.37 0.07", "S -2.33 -1.20 1.76", "S -2.18 -1.32 -1.35"]}, "run_times": ["relaxation with r²SCAN+rVV10 in our DFT code (3 atoms): 5 s on 8 vCPUs (AMD EPYC).", "starting structures, relaxed by the learned potential PET-MAD-S 1.6 (79 atoms): 59 s on 4 vCPUs (AMD EPYC).", "r²SCAN+rVV10 relaxations in our DFT code, with searches for lower electronic states, 33 runs (79 to 80 atoms): 67 to 1,815 s each on 16 vCPUs (AMD EPYC).", "a search for resting places and paths, by the learned potential PET-MAD-S 1.6 (80 atoms): 1,238 s on 8 vCPUs (Intel Xeon).", "r²SCAN+rVV10 climbing elastic band in our DFT code, with a search for lower electronic states at its top, 9 runs (80 atoms): 731 to 3,451 s each on 16 vCPUs (AMD EPYC).", "single points in our DFT code, with searches for lower electronic states, by r²SCAN+rVV10, rev-vdW-DF2, RPBE, 5 runs (1 to 80 atoms): 174 to 993 s each on 16 vCPUs (AMD EPYC, Intel Xeon).", "HSE06+rVV10 single point in our DFT code, started from r²SCAN+rVV10's, with searches for lower electronic states, 5 runs (1 to 80 atoms): 36 to 53 s each on one H200.", "single points in our DFT code, with searches for lower electronic states, by r²SCAN+rVV10 (79 atoms): 146 s on 16 vCPUs (AMD EPYC).", "r²SCAN+rVV10 relaxation of the solid metal in our DFT code (2 atoms): 12 s on 8 vCPUs (AMD EPYC)."]}